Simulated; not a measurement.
{"formula": "Cs2HgF4", "space_group": "I4/mmm", "property": "phonon spectrum", "method": {"name": "harmonic phonons by finite displacements in r²SCAN", "program": "The DFT code for the forces and phonopy 4.13 for the interpolation, with our own scripts for the force constants and sums", "known_error": "In our tests of r²SCAN on insulators without moments, the highest optical frequency at Γ, without any longitudinal shift, was typically 1.3% from the measured one (91 crystals) and the entropy at 298 K 1.2% (62), with nine in ten within about 6 and 4%, but one soft polar mode was 30% too low."}, "notes": ["The force constants are from frozen waves at 10 distinct wavevectors, on a superlattice that is at least 13 Å across.", "The LO–TO splitting is from Born charges and ε∞ found by perturbation theory with r²SCAN.", "The optical frequencies at Γ are without the shift of the longitudinal modes.", "The sums over the modes are given whether or not the crystal survives to each temperature, and leave out anharmonicity and thermal expansion.", "An instability between the calculated wavevectors could be missed, as could a weak one to a uniform strain.", "The Debye temperature is that of a Debye spectrum with the same mean frequency, and can lie far from the usual one, which rests on the sound waves.", "The dispersion's lines are in the reciprocal axes of the conventional cell, and run from Γ up to the wave that doubles the primitive cell. A point with * is interpolated, which is least sure for the lowest branches, and can make a real mode imaginary. At ζ = 0 the longitudinal modes have their shift for that direction.", "Wavevectors q are in the reciprocal axes of the conventional cell.", "The values leave out spin–orbit coupling.", "The remaining notes are on the crystal's structure and ground state.", "The gap of a halide in r²SCAN is typically 25 to 35% too narrow, by our tests.", "With spin–orbit coupling a gap in r²SCAN is usually too narrow, so it needn't be nearer the real one than the gap without."], "structure": {"cell": {"a": 4.646, "c": 14.506}, "sites": [["Cs", "4e", 0, 0, 0.3569], ["Hg", "2a", 0, 0, 0], ["F", "4c", 0, 0.5, 0], ["F", "4e", 0, 0, 0.1545]], "relaxed_in": "r²SCAN", "starting_structure": "a calculated one from the Materials Project"}, "values": {"has_imaginary_modes": false, "highest_frequency_cm-1": 425, "optical_frequencies_at_gamma_cm-1": [49, 49, 54, 54, 85, 86, 86, 87, 89, 89, 113, 120, 120, 161, 313, 324, 341, 341], "highest_longitudinal_frequency_at_gamma_cm-1": 383, "frequencies_at_zone_boundary_cm-1": {"q = (0, 0, 1)": [19, 19, 43, 43, 56, 56, 61, 68, 79, 82, 82, 94, 94, 113, 120, 120, 192, 341, 341, 343, 359], "q = (1/2, 1/2, 0)": [38, 43, 49, 54, 55, 69, 74, 79, 86, 91, 93, 102, 131, 134, 135, 136, 161, 206, 214, 328, 425], "q = (1/2, 0, 1/2)": [40, 40, 42, 45, 52, 62, 70, 74, 86, 92, 100, 103, 121, 123, 125, 161, 180, 211, 332, 340, 395]}, "dispersion_cm-1": {"(ζ, 0, 0)": {"ζ = 0": [0, 0, 0, 49, 49, 54, 61, 85, 86, 86, 87, 89, 98, 113, 121, 161, 190, 313, 324, 341, 382], "ζ = 1/4*": [22, 22, 47, 48, 50, 51, 74, 78, 86, 90, 92, 93, 107, 121, 122, 161, 181, 270, 325, 340, 391], "ζ = 1/2": [40, 40, 42, 45, 52, 60, 72, 76, 85, 92, 100, 103, 121, 123, 124, 165, 169, 219, 331, 340, 395], "ζ = 3/4*": [28, 40, 43, 43, 52, 64, 69, 74, 80, 85, 86, 99, 109, 121, 121, 147, 181, 247, 340, 344, 394], "ζ = 1": [19, 19, 43, 43, 56, 56, 61, 68, 79, 82, 82, 94, 94, 113, 120, 120, 192, 341, 341, 343, 359]}, "(ζ, ζ, 0)": {"ζ = 0": [0, 0, 0, 49, 49, 54, 61, 85, 86, 86, 87, 89, 98, 113, 121, 161, 190, 313, 324, 341, 382], "ζ = 1/8*": [14, 22, 34, 49, 50, 60, 63, 82, 85, 88, 88, 94, 104, 118, 119, 160, 186, 290, 325, 328, 396], "ζ = 1/4": [27, 37, 50, 50, 53, 70, 72, 80, 82, 85, 92, 102, 115, 115, 128, 155, 176, 251, 291, 326, 413], "ζ = 3/8*": [37, 45, 46, 53, 55, 72, 75, 82, 84, 84, 97, 100, 125, 127, 134, 143, 165, 219, 241, 327, 422], "ζ = 1/2": [38, 43, 49, 54, 55, 69, 74, 79, 86, 91, 93, 102, 131, 134, 135, 136, 161, 206, 214, 328, 425]}, "(0, 0, ζ)": {"ζ = 0": [0, 0, 0, 49, 49, 54, 54, 86, 86, 87, 89, 89, 95, 113, 121, 121, 191, 313, 341, 341, 383], "ζ = 1/4*": [6, 6, 19, 48, 48, 54, 54, 84, 85, 85, 91, 91, 95, 113, 120, 120, 192, 316, 341, 341, 381], "ζ = 1/2": [12, 12, 37, 46, 46, 55, 55, 77, 83, 83, 91, 93, 93, 113, 120, 120, 192, 324, 341, 341, 375], "ζ = 3/4*": [17, 17, 44, 44, 52, 56, 56, 70, 82, 82, 85, 94, 94, 113, 120, 120, 192, 335, 341, 341, 366], "ζ = 1": [19, 19, 43, 43, 56, 56, 61, 68, 79, 82, 82, 94, 94, 113, 120, 120, 192, 341, 341, 343, 359]}}, "density_of_states": {"bin_width_cm-1": 25, "percent_of_modes": [1, 15, 19, 18, 13, 6, 6, 2, 3, 2, 1, 1, 1, 6, 0, 2, 3, 0]}, "mean_frequency_cm-1": 132, "mean_frequency_by_element_cm-1": {"Cs": 59, "Hg": 96, "F": 177}, "debye_temperature_of_the_mean_frequency_K": 252, "widest_gap_cm-1": 0, "zero_point_energy_meV_per_atom": 24.5, "vibrational_free_energy_meV_per_atom": {"50 K": 23, "100 K": 15, "200 K": -13, "298 K": -53, "600 K": -218, "1000 K": -496}, "vibrational_entropy_J_per_K_mol_atoms": {"50 K": 8.8, "100 K": 19.7, "200 K": 34.1, "298 K": 43.3, "600 K": 60.3, "1000 K": 72.9}, "isochoric_heat_capacity_J_per_K_mol_atoms": {"50 K": 12.5, "100 K": 18.6, "200 K": 22.5, "298 K": 23.7, "600 K": 24.6, "1000 K": 24.8}, "isochoric_specific_heat_at_298_K_J_per_g_K": 0.306, "mean_on_site_force_constant_N_per_m": {"Cs": 32, "Hg": 164, "F": 48}, "rms_displacement_along_one_axis_at_298_K_Å": {"Cs": 0.157, "Hg": 0.114, "F": 0.195}, "rms_displacement_along_one_axis_at_0_K_Å": {"Cs": 0.05, "Hg": 0.036, "F": 0.085}, "rms_displacement_by_axis_at_298_K_Å": {"Cs": {"c": 0.132, "perpendicular to c": 0.168}, "Hg": {"c": 0.126, "perpendicular to c": 0.108}, "F": {"c": 0.179, "perpendicular to c": 0.202}}}, "ground_state": {"method": "r²SCAN", "program": "dft", "energy_above_hull_meV_per_atom": 0, "magnetic_order": "none"}, "notes_on_the_results": {"notes": ["The zone's boundary is listed only where a wave doubles the cell. The softest mode there has 44% of its kinetic energy on Cs, 42% on Hg and 14% on F, and moves the atoms mostly perpendicular to c.", "The spectrum has no gap wider than 6 cm⁻¹."]}, "run_times": {"this_property": ["r²SCAN single point, 25 runs: from 10 s (7 atoms, 128 k-points) to 36 s (14 atoms, 64 k-points) on 4 vCPUs (AMD EPYC), summing to 10 min.", "r²SCAN single point, 24 runs (28 atoms, 32 k-points): 14 to 23 s each on 16 vCPUs (AMD EPYC), summing to 7.4 min.", "r²SCAN DFPT permittivity and Born charges with their ground state (7 atoms, 75 k-points, further k-points of its own for the field's response): 9 s on 4 vCPUs (AMD EPYC).", "phonopy, phonon spectrum and thermal properties from given force constants (7 atoms): 3 s on 4 vCPUs (AMD EPYC).", "phonopy, phonon density of states from given force constants (7 atoms): 3 s on 4 vCPUs (AMD EPYC).", "phonopy, phonon dispersion from given force constants (7 atoms): 2 s on 4 vCPUs (AMD EPYC).", "Together these used 2.7 vCPU-hours."]}}